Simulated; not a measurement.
{"property": "how strain changes a point defect's energies", "host": "hcp Ti", "formula": "Ti", "defect": "Ga on a site of Ti", "symbol": "Ga_Ti", "method": "Plane-wave PAW DFT, in a supercell of 96 sites with 6×6×4 k-points, Methfessel–Paxton smearing of 0.2 eV and the defect's own symmetry, at 0 K and without vibrations, dispersion or spin–orbit coupling. It started on that site and was rattled and relaxed, and no other site was searched. PBEsol relaxed the atoms to 0.005 eV/Å without strain, and to 0.01 at each strain of the series. r²SCAN and RPBE each moved the atoms again, without strain. Each method has its own lattice and elastic constants, and its cutoff's middle is 390 eV in PBEsol, 450 eV in r²SCAN and 390 eV in RPBE. Each relaxed cell was searched for lower electronic states of that symmetry. A strained one starts from the unstrained structure and magnetic order, so another form may come lower under strain. Dipoles come from the stress less the perfect supercell's, averaged over the defect's own symmetry.", "known_error": "On about 4×4×4 k-points the main method (PBEsol, or RPBE in Fe, Co and Ni) missed 63 measured volumes of solutes and vacancies in elemental metals by just over 25% of their mean size on average, with every clear sign right, which narrowly fails a mark that was set beforehand. It was worst in iron and for both vacancies that were checked, whose contractions came out about twice the measured ones. No compound was checked. The series' departures from straight lines depend on the k-mesh, and are unsure.", "definitions": "Strain and stress are positive in tension. The conventional cell's a lies along x and its b in the plane of x and y, and tensors are listed as xx, yy, zz, yz, xz and xy. The elastic dipole is minus the formation energy's slope in the strain, with the atoms' chemical potentials fixed. The relaxation volume is that energy's slope in the pressure, where 1 Å³ is 6.24 meV/GPa. It's the crystal's change of volume at a fixed number of sites. An atom's listed neighbours are only its nearest, and may leave out bonds that are over about a tenth longer. Under biaxial strain the crystal is a film on the named plane with a free face, and under uniaxial stress a bar along the named direction with free sides, both by linear elasticity.", "notes": ["In this host the slopes under biaxial strain or uniaxial stress may depend on the k-mesh. In three of eight repeats on a finer k-mesh in non-cubic metals, a single defect's slope under biaxial strain or uniaxial stress moved by 12 to 17%, while its volume held."], "host_crystal": {"space_group": "P6_3/mmc", "a_b_c_Å": {"PBEsol": [2.901, 2.901, 4.589], "r²SCAN": [2.935, 2.935, 4.637], "RPBE": [2.967, 2.967, 4.695]}, "volume_per_atom_Å3": {"PBEsol": 16.72, "r²SCAN": 17.3, "RPBE": 17.89}, "bulk_modulus_GPa": {"PBEsol": 120, "r²SCAN": 118, "RPBE": 106}, "elastic_constants_in_PBEsol_GPa": {"C11": 178, "C12": 95, "C13": 82, "C33": 201, "C44": 41, "C66": 41}}, "structure_in_PBEsol": {"point_group_within_0.04_Å": "-6m2", "in_words": "One Ga has 12 Ti at 2.81 to 2.87 Å, and lies on a site of Ti, which in the perfect crystal has 12 neighbours at a mean 2.87 Å.", "nearest_atoms_Å": ["Ga 0.00 0.00 0.00", "Ti 1.42 -0.82 2.28", "Ti 1.42 -0.82 -2.28", "Ti 0.00 1.64 2.28", "Ti -1.42 -0.82 2.28", "Ti 0.00 1.64 -2.28", "Ti -1.42 -0.82 -2.28", "Ti -1.46 2.46 0.00", "Ti -2.86 0.03 0.00", "Ti 1.41 -2.50 0.00", "Ti 2.86 0.03 0.00", "Ti -1.41 -2.50 0.00", "Ti 1.46 2.46 0.00"]}, "elastic_dipole_eV": {"PBEsol": [-2.9, -2.9, -1.9, 0.0, 0.0, 0.0], "r²SCAN": [-3.3, -3.3, -1.9, 0.0, 0.0, 0.0], "RPBE": [-2.7, -2.7, -1.5, 0.0, 0.0, 0.0]}, "relaxation_volume_Å3": {"PBEsol": -3.4, "r²SCAN": -3.8, "RPBE": -3.5}, "slopes_of_the_formation_energy": {"meV_per_%_of_biaxial_strain": {"(0 0 1)": {"PBEsol": 42, "r²SCAN": 51, "RPBE": 42}}, "meV_per_%_of_strain_under_uniaxial_stress": {"[1 0 0]": {"PBEsol": 12, "r²SCAN": 16, "RPBE": 13}}}, "agreement_of_the_methods": "Each of the defect's volumes and slopes has 3 methods. Of the 3 that aren't close to zero, they agree on every sign, and their range is a median 18% of the largest size.", "series_in_PBEsol": {"hydrostatic_pressure": {"volume_change_%": [-1.5, 0.0, 1.5], "pressure_GPa": [1.85, 0.0, -1.74], "defect": {"change_in_formation_energy_meV": [-39, 0, 38], "mean_distance_from_Ga_to_its_12_nearest_Ti_Å": [2.821, 2.835, 2.85]}}, "biaxial_strain_on_(0 0 1)": {"strain_%": [-2.0, -1.0, 0.0, 1.0, 2.0], "stress_GPa": [-4.26, -2.1, 0.0, 2.02, 3.93], "volume_change_per_unit_strain": 1.18, "defect": {"change_in_formation_energy_meV": [-87, -43, 0, 39, 70], "mean_distance_from_Ga_to_its_12_nearest_Ti_Å": [2.816, 2.826, 2.835, 2.843, 2.85]}}, "uniaxial_stress_along_[1 0 0]": {"strain_%": [-1.0, 0.0, 1.0], "stress_GPa": [-1.24, 0.0, 1.11], "volume_change_per_unit_strain": 0.34, "defect": {"change_in_formation_energy_meV": [-11, 0, 13], "mean_distance_from_Ga_to_its_12_nearest_Ti_Å": [2.833, 2.835, 2.838]}}}, "run_times": ["PBEsol relaxation, in the DFT code (96 atoms): 71 s on 32 vCPUs (AMD EPYC 9755).", "PBEsol relaxation and search for lower states of the perfect supercell, in the DFT code (96 atoms): 93 s on 32 vCPUs (AMD EPYC).", "PBEsol relaxation and search for lower states, in the DFT code (96 atoms): 408 s on 32 vCPUs (AMD EPYC 9755).", "PBEsol relaxations and searches for lower states under strain of the perfect supercell, in the DFT code, 3 runs (96 atoms): 123 to 207 s each on 32 vCPUs (AMD EPYC).", "PBEsol relaxations and searches for lower states under strain, in the DFT code, 3 runs (96 atoms): 1,039 to 1,362 s each on 32 vCPUs (AMD EPYC 9755, Intel Xeon).", "r²SCAN relaxation and search for lower states of the perfect supercell, in the DFT code (96 atoms): 90 s on 32 vCPUs (AMD EPYC).", "r²SCAN relaxation and search for lower states, in the DFT code (96 atoms): 1,021 s on 32 vCPUs (Intel Xeon).", "RPBE relaxation and search for lower states of the perfect supercell, in the DFT code (96 atoms): 54 s on 32 vCPUs (AMD EPYC).", "RPBE relaxation and search for lower states, in the DFT code (96 atoms): 1,070 s on 32 vCPUs (Intel Xeon)."]}